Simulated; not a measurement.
{"title": "Selective deposition: a molecule's loss from a full layer of SiMe₃(NHSiMe₃) [hexamethyldisilazane] on bare W(110), by heat", "notation": "A star marks what is bound to the surface. Where an atom or a bond is called the face's, it may be the layer's.", "scope": "Only a few sorts of loss were searched, and “the by-product” is whatever leaves the layer. The molecule's going back as it came isn't among them. What a scission leaves on the metal wasn't followed further.", "series": [{"series": "Selective deposition: a molecule's loss from a layer of SiMe₃(NHSiMe₃) [hexamethyldisilazane] on each surface, by heat", "what_changes": "the surface"}, {"series": "Selective deposition: a molecule's loss from a layer of each inhibitor on bare W(110), by heat", "what_changes": "the inhibitor"}], "method": {"slab": "The slab was cut from the bulk crystal, with 4 atomic layers. The lowest 2 are held at the bulk's places. Its pattern was then repeated in a wider cell. It carries a layer of Si₂C₆H₁₈N from SiMe₃(NHSiMe₃), held by C–W and N–W bonds (SiMe₃(NHSiMe₃) → Si₂C₆H₁₈N* + ½ H₂), with 3 in the cell, or 2.0 per nm². Learned potentials proposed that packing, and it's full by our own criterion. For each sort of loss up to three molecules were tried, from the half that the potential finds better held (or the nearest pairs, for a disulfide), and the easiest is given. A weaker one may go sooner, and the last ones later. For this record DFT relaxed all but the 42 held atoms of the slab's 165 (W₈₄Si₆C₁₈H₅₄N₃), in a periodic cell of 12.94 by 12.94 Å at 118° (1.48 nm²) that is 27.5 Å high.", "dft": "Plane-wave PAW DFT, with a cutoff of 510 eV (around which the plane waves fade out), a 2×2 mesh of k-points shifted from Γ by 0.5 and 0.5 of a step, Gaussian smearing of 0.2 eV and a dipole correction. Structures were converged on r²SCAN+rVV10's own forces, to 0.03 eV/Å unless a doubt says otherwise, by our optimiser, in which a learned potential only chooses the next point. Each energy is then a single point with a search for lower electronic states, magnetic ones included. The values in optB88-vdW, rev-vdW-DF2 and RPBE are such single points on r²SCAN+rVV10's structures, and not those methods' own minima or saddles. RPBE has no dispersion term, so can put a state that dispersion binds, as it does a large adsorbed molecule, far too high.", "search_for_reactions": "The sorts of reaction were chosen by rule, from the molecule's groups and the face's sites. Each was searched with the potential PET-MAD (PET-MAD-S 1.6, learned from r²SCAN without spin), with D3(BJ) added, from many conformers at a few sites of each kind, by climbing from half-made bonds and by driving them. DFT followed the likeliest paths of the likeliest sorts, going by their tops and by how firmly their products are held. A product is its own path's, and a lower one may lie at another site. A saddle has a negative curvature in DFT, and was followed down on both sides. No barrier was searched for between the layer and a path's own start. A lower path, or another reaction altogether, may exist.", "warnings": "The optimiser's points go through the program's interface for dynamics, which can warn of a trajectory's energy whenever the search jumps to an unrelated structure. A real change of electronic state at a given structure shows against its single point, and is then listed as a doubt.", "states": "All of these are r²SCAN+rVV10's, unless a key names another method. An atom's number is its place in the cell, and a bonded neighbour is any atom within about 1.3 times the sum of the covalent radii, which at a saddle can be a mere contact. Energies count from the surface before the step, with any arriving gas far away. An imaginary wavenumber is from DFT's curvature along a direction that the optimiser's model gave, so its size is a lower limit. The dipole is the whole cell's, and is positive where its positive end is on top. Lists of vibrations hold the other atoms still, and so can give a smaller imaginary one. Positions are those of the molecule and the atoms that hold it, with the vacuum along +z."}, "known_errors": ["This method's transition states missed our check against measurements: r²SCAN+rVV10 put 18 of 19, mostly of small molecules on silicon and metals, lower against the gas than experiments do, and was off by 0.38 eV on average (76% of their mean size, or 3.7 decades in a rate at 250 °C), and rev-vdW-DF2 by 0.30 eV (59%). A second check judged r²SCAN+rVV10's mean errors by pass marks that we fixed beforehand. Its measurements are mostly of small molecules, and its desorptions mostly of weakly bound ones, near 200 K. The 55 free-energy barriers to desorption from metals were 22% off, mostly too high, which passes, but is no better than guessing one value for all (rev-vdW-DF2 was 30% off, mostly too low, and misses). Without Au and Ag r²SCAN+rVV10's error is 32%, which would miss. The 31 on bare oxides and graphite were 18% off, which passes (rev-vdW-DF2 was 29% off, and misses). The 20 prefactors of desorption were 1.5 decades off, mostly too high, which only just passes, but is no better than guessing one value for all. The 16 free-energy barriers to a first reaction on metals were 26% off, mostly too low, which misses (rev-vdW-DF2 was 26% off, mostly too low, and misses). The 14 free-energy barriers to a layer's decomposition on metals were 51% off, mostly too high, which misses, and is no better than guessing one value for all (rev-vdW-DF2 was 50% off, and misses). The worst was four times too high, in a perfect layer that left its fragments no free site, and 3 more layers gave no value. The 10 chances that a precursor reacts at a collision were 4.2 decades off, too high in 8, which misses, and is no better than guessing one value for all (rev-vdW-DF2 was 4.0 decades off, too high in 8, and misses). About half of those references are our estimates from the dose that saturates a face, whereas the calculation is for its best site. The 12 chances that H₂ or CH₄ reacts at a collision with a metal were 1.6 decades off, too high in 12, which passes (rev-vdW-DF2 was 1.0 decades off, too high in 10, and passes). The 43 full layers' densities were 27% off, which misses. On metals the outcome was right for 42 of 43 molecules that react on heating, and 18 of 27 that leave whole, which misses. Another 5 of its slowest cases hadn't ended. No rate was checked for a precursor of Mo, Ru or Hf, on a native oxide, or for any precursor on a layer.", "Outside the rates, energies are electronic ones, extrapolated to no smearing, with no zero-point, thermal or entropy terms and no spin–orbit coupling. They hold for this slab and coverage, and the slab's size wasn't varied for this case.", "The layer is one small, perfect patch, and its neighbours' rearranging adds noise to every energy. A molecule beside a gap, a step or an earlier loss may go much sooner. One that has made further bonds to the face or to its neighbours, which this layer leaves out, may go much later.", "These are calculated steps on ideal slabs, and no forecast of whether or where a film grows, even where the methods agree. A rule that we built on such steps called 22 of 50 published cases of selective deposition rightly (44%), where always saying “no selectivity” gets 25."], "doubts": ["Only the scission of one of each molecule's Si–C bonds was searched. Its other bonds may part far sooner.", "Some of these results are doubtful; see the notes after them."], "reactions": [{"sort": "Si–C scission", "equation": "C₆H₁₈NSi₂* → CH₂* + C₅H₁₆NSi₂*", "reacting_bonds": {"where_the_path's_search_began": "with the Si brought to a W atom bonded to one C and ten W, for the first molecule that was tried", "bonds_to_break": ["Si99–C98"], "pairs_that_the_search_drew_together": ["Si99–W83"], "bonds_free_to_break_or_stay": ["N102–W78"]}, "outcome": "One saddle was found on the path.", "values": [{"quantity": "energy of the highest saddle, from the surface before it", "eV": {"r²SCAN+rVV10": 0.12, "optB88-vdW": 0.24, "rev-vdW-DF2": 0.16, "RPBE": 0.4}, "agreement": "The slab's 3 methods with dispersion agree on the sign, and span 0.12 eV, or 100% of r²SCAN+rVV10's value. RPBE, without dispersion, has the same sign as r²SCAN+rVV10."}, {"quantity": "reaction energy with all the products on the surface, from the surface before it", "eV": {"r²SCAN+rVV10": -0.24, "optB88-vdW": 0.01, "rev-vdW-DF2": -0.14, "RPBE": 0.26}, "agreement": "The slab's 3 methods with dispersion lie on both sides of zero, and span 0.25 eV, or 104% of r²SCAN+rVV10's value. RPBE, without dispersion, has the opposite sign to r²SCAN+rVV10."}], "states": [{"state": "the path's start", "is": "a minimum", "energy_eV": 0.01, "lengths_Å": {"Si99–C98": 1.9, "Si99–W83": 3.16, "N102–W78": 2.43}}, {"state": "the saddle", "is": "a saddle", "energy_eV": 0.12, "lengths_Å": {"Si99–C98": 2.04, "Si99–W83": 2.77, "N102–W78": 2.32}, "imaginary_wavenumber_per_cm": 81, "bonded_neighbours_Å": {"W78": "N102 2.32, 10 W at 2.65 to 3.27", "W83": "C98 2.29, 10 W at 2.70 to 3.14, Si99 2.77", "C98": "H104 1.11, H103 1.15, Si99 2.04, W67 2.24, W83 2.29, W66 2.36", "Si99": "N102 1.81, C100 1.90, C101 1.91, C98 2.04, W83 2.77", "N102": "H111 1.02, Si85 1.78, Si99 1.81, W78 2.32"}, "bader_charges_e": {"W78": 0.26, "W83": 0.11, "C98": -1.17, "Si99": 2.62, "N102": -1.94}, "work_function_eV": 3.05, "dipole_e_Å": 1.64}, {"state": "the path's end", "is": "a minimum", "energy_eV": -0.24, "lengths_Å": {"Si99–C98": 2.72, "Si99–W83": 2.51, "N102–W78": 2.32}, "bonded_neighbours_Å": {"W78": "N102 2.32, 10 W at 2.65 to 3.27", "W83": "C98 2.29, Si99 2.51, 10 W at 2.74 to 3.15", "C98": "H104 1.09, H103 1.17, W67 2.11, W66 2.29, W83 2.29", "Si99": "N102 1.84, C101 1.90, C100 1.91, W83 2.51, W79 2.85", "N102": "H111 1.02, Si85 1.78, Si99 1.84, W78 2.32"}, "bader_charges_e": {"W78": 0.28, "W83": 0.21, "C98": -0.86, "Si99": 1.95, "N102": -1.91}, "work_function_eV": 3.03, "dipole_e_Å": 1.65, "other_bonds_since_the_reactants": "W79–Si99, W79–C100 and W79–H105 formed, and W67–H104 parted"}], "vibrations_at_its_top": {"method": "r²SCAN+rVV10, harmonic, with imaginary wavenumbers written as negative", "moving_atoms": "C3H8Si", "zero_point_energy_less_the_reactants_eV": -0.03, "wavenumbers_per_cm": [3139, 3103, 3068, 3017, 3003, 2901, 2835, 2399, 1462, 1447, 1426, 1390, 1316, 1257, 1238, 939, 838, 820, 779, 755, 717, 650, 631, 599, 533, 427, 373, 353, 323, 266, 245, 205, 184, 178, 145, -53]}, "positions_Å": {"the saddle": "W66 -0.60 8.19 12.60; W67 -0.77 10.96 12.62; W78 -3.13 7.06 12.81; W83 -3.28 9.82 12.66; Si85 -3.77 6.11 16.28; C98 -1.60 9.61 14.20; Si99 -3.20 9.00 15.31; C100 -5.00 9.33 15.84; C101 -2.33 9.45 16.94; N102 -2.99 7.22 15.12; H103 -1.00 8.69 14.55; H104 -1.14 10.42 14.81; H111 -1.99 7.00 15.18", "the path's end": "W66 -0.61 8.20 12.62; W67 -0.76 10.95 12.62; W78 -3.13 7.04 12.81; W79 -5.81 8.76 12.76; W83 -3.28 9.85 12.70; Si85 -3.80 6.13 16.34; C98 -1.50 9.68 14.13; Si99 -4.00 8.96 14.94; C100 -5.85 8.83 15.39; C101 -3.59 9.87 16.57; N102 -3.25 7.30 15.12; H103 -1.07 8.63 14.46; H104 -1.47 10.15 15.11; H111 -2.25 7.43 15.31"}}], "rates": {"about": "Rates are by transition-state theory, from each named method's energies on r²SCAN+rVV10's structures, with a value for each temperature. The spread is the range of the methods' logarithms. rev-vdW-DF2 and optB88-vdW are close kin, so their agreement shows little. Gases are ideal, with their translation, rigid rotation, symmetry number and spin. Calculated vibrations are r²SCAN+rVV10's harmonic ones, of the whole molecule and of the surface's light atoms that it engages. A small imaginary one counts as real, and any under 50 cm⁻¹ is raised to that. Estimated vibrations come from a rule of ours, which turns a gas's rigid motions into soft vibrations and is fitted to calculated ones, so their prefactors are only typical ones. On 919 calculated states, most of them outside that fit, it misses the free energy's thermal part by 12% on average (about 13-fold in a rate at 280 °C), and by far more with bulky ligands, so it's shifted to match a like calculated state where there is one. “At once” marks a constant over kT/h, about 10¹³ s⁻¹, where this theory fails and no spread is given. A reaction's rate is how fast an unreacted site is converted for good, if that were its only reaction. A product can fall back until its by-product leaves, or until a further step uses it up, which is assumed to take a second. Only the time that a site spends unreacted is counted, so a rate can exceed that step's. Tunnelling, other conformers and a weakly bound molecule's free gliding are left out, so the spread isn't the whole error. These are single steps on an ideal face, and not rates of growth.", "celsius": [150, 250, 350, 450], "reactions": [{"equation": "C₆H₁₈NSi₂* → CH₂* + C₅H₁₆NSi₂*", "note": "By r²SCAN+rVV10 at 150 °C its product mostly falls back, so its rate rests on the assumed further step, and would be higher if that is quicker, as when its parts move apart on the metal or one of them desorbs.", "vibrations": "calculated and estimated", "over_its_transition_state": {"log10_prefactor_per_second_at_250_C": 12.7, "arrhenius_activation_energy_eV_at_250_C": {"r²SCAN+rVV10": 0.12, "rev-vdW-DF2": 0.16, "optB88-vdW": 0.24}, "log10_rate_constant_per_second": {"r²SCAN+rVV10": [11.3, 11.6, 11.8, 11.9], "rev-vdW-DF2": [10.9, 11.2, 11.5, 11.6], "optB88-vdW": [9.9, 10.4, 10.8, 11.1], "spread": [1.4, 1.2, 1.0, 0.8]}}, "log10_reverse_rate_constant_per_second": {"r²SCAN+rVV10": [8.6, 9.5, 10.1, 10.6], "rev-vdW-DF2": [9.4, 10.2, 10.7, 11.1], "optB88-vdW": [10.1, 10.8, 11.2, 11.5], "spread": [1.5, 1.3, 1.1, 0.9]}, "log10_rate_of_first_reaching_its_product_per_site_per_second": {"r²SCAN+rVV10": [11.3, 11.6, 11.7, 11.9], "rev-vdW-DF2": [10.9, 11.2, 11.5, 11.6], "optB88-vdW": [9.9, 10.4, 10.8, 11.1], "spread": [1.4, 1.2, 0.9, 0.8]}, "log10_rate_per_site_per_second": {"r²SCAN+rVV10": [2.7, 2.1, 1.6, 1.3], "rev-vdW-DF2": [1.5, 1.1, 0.8, 0.5], "optB88-vdW": [-0.3, -0.4, -0.4, -0.5], "spread": [3.0, 2.5, 2.0, 1.8]}}]}, "notes_on_the_results": {"doubts": ["In C₆H₁₈NSi₂* → CH₂* + C₅H₁₆NSi₂* nothing was followed to the gas. Its products lie where the path ended, which may be far above their lowest places. So the molecule may decompose nearly as fast as it crosses that top.", "Of the layer's molecules, 1 broke further as it was packed. Only the others were tried, and the best held of those where the better-held half has none."]}, "run_times": ["r²SCAN+rVV10 relaxation, with the learned potential PET-MAD choosing the steps, 2 runs (165 atoms): 133 to 628 s each on 16 vCPUs (AMD EPYC, Intel Xeon).", "r²SCAN+rVV10 single point, with a search for lower electronic states, 5 runs (165 atoms): 928 to 2,911 s each on 16 vCPUs (AMD EPYC, Intel Xeon).", "search for the step's paths with the learned potential PET-MAD and D3(BJ) (165 atoms): 1,319 s on 32 vCPUs (Intel Xeon).", "r²SCAN+rVV10 search for saddles and their ends in the DFT code, with the learned potential PET-MAD choosing the steps (165 atoms): 2,648 s on 16 vCPUs (Intel Xeon).", "rev-vdW-DF2 single point, with a search for lower electronic states (165 atoms): 847 s on 16 vCPUs (Intel Xeon).", "optB88-vdW single point, with a search for lower electronic states (165 atoms): 1,303 s on 16 vCPUs (Intel Xeon).", "RPBE single point, with a search for lower electronic states (165 atoms): 845 s on 16 vCPUs (Intel Xeon).", "rev-vdW-DF2 single points on 2 structures in the DFT code, with a search for lower electronic states (165 atoms): 2,733 s on 16 vCPUs (Intel Xeon).", "optB88-vdW single points on 2 structures in the DFT code, with a search for lower electronic states (165 atoms): 2,926 s on 16 vCPUs (Intel Xeon).", "RPBE single points on 2 structures in the DFT code, with a search for lower electronic states (165 atoms): 4,203 s on 16 vCPUs (Intel Xeon).", "r²SCAN+rVV10 force constants by finite differences in the DFT code, 4 runs (165 atoms): 1,767 to 9,652 s each on 16 vCPUs (AMD EPYC, Intel Xeon)."]}